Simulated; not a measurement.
{"formula": "Sc4RuAu3", "space_group": "P4/mmm", "property": "relaxed structure and formation energy", "method": {"name": "r²SCAN", "program": "our DFT code", "known_error": "On alloys and other crystals with few anions or none in our tests, it missed measured formation enthalpies by 0.05 eV per atom and volumes by 1.5% on average. Its competing phases and elements may have used any of our builds. Put on one zero, their energies agreed within 0.13 meV per atom in nine of ten, but about one magnetic run in fifty ended in another state."}, "notes": ["A learned potential took the relaxation's first steps, and DFT finished it. No distortion of lower symmetry was looked for, except any that an order of spins or orbitals brings, so the crystal may be unstable against one.", "The values with spin–orbit coupling rest on a further run, with no atom moved. All the others leave it out. In our tests on six compounds, our DFT code and VASP differed by 0.01 eV per atom on average in the coupling's effect on the formation energy.", "The hull is built from a list of measured and predicted phases of these elements, in the same method. Most of those were relaxed by a learned potential and then loosely by DFT, which in a few left the potential's cell as it was.", "In our tests the cohesive energies of 22 transition metals missed by 0.4 eV per atom on average, and a compound carries its elements' errors in proportion.", "The states at the Fermi level are averaged over about 0.1 eV.", "A label such as Sc1 counts that element's sites, in the structure's order.", "The formation energy is relative to hcp Sc (ferromagnetic in r²SCAN, unlike the real metal; the moments lower that metal by about 40 meV per Sc atom), hcp Ru and fcc Au.", "Our list of phases has no other structure of this formula, so none was compared."], "values": {"formation_energy_eV_per_atom": -0.821, "energy_above_hull_meV_per_atom": 8, "cohesive_energy_eV_per_atom": 4.91, "band_gap_eV": 0.0, "states_at_fermi_level_per_eV_per_atom": 0.56, "unenhanced_sommerfeld_coefficient_mJ_per_K2_per_mol_of_atoms": 1.32, "density_g_per_cm3": 9.76, "volume_Å3_per_atom": 18.55, "magnetic_order": "none", "formation_energy_with_spin_orbit_eV_per_atom": -0.848, "band_gap_with_spin_orbit_eV": 0.0, "states_at_fermi_level_with_spin_orbit_per_eV_per_atom": 0.5, "dimensions_of_bonding": 3, "is_polar": false, "nearest_neighbours_Å": {"Sc–Ru": 2.79, "Sc–Au": 2.91}, "neighbours": {"Sc1": "4 Ru at 2.79 Å, 4 Au at 2.94 Å and 6 Sc (1 at 3.03, 4 at 3.32 and 1 at 3.48 Å)", "Sc2": "8 Au (4 at 2.91 and 4 at 2.92 Å) and 6 Sc (4 at 3.32, 1 at 3.48 and 1 at 3.49 Å)", "Ru": "8 Sc at 2.79 Å and 2 Au at 3.28 Å", "Au1": "8 Sc at 2.92 Å and 4 Au at 3.32 Å", "Au2": "8 Sc (4 at 2.91 and 4 at 2.94 Å), 1 Ru at 3.28 Å and 4 Au at 3.32 Å"}, "shortest_distances_of_other_pairs_Å": {"Ru–Ru": 3.32}, "lowest_mixture_of_other_formulas": [{"formula": "Sc2RuAu", "space_group": "P4/mmm", "share_of_atoms": 0.5, "formation_energy_eV_per_atom": -0.797, "structure_is_from": "Alexandria"}, {"formula": "ScAu", "space_group": "Cmcm", "share_of_atoms": 0.5, "formation_energy_eV_per_atom": -0.86, "structure_is_by_analogy": true}], "energy_above_that_mixture_meV_per_atom": 8}, "structure": {"cell": {"a": 3.316, "c": 13.493}, "sites": [["Sc", "2g", 0, 0, 0.1124], ["Sc", "2g", 0, 0, 0.3707], ["Ru", "1c", 0.5, 0.5, 0], ["Au", "1d", 0.5, 0.5, 0.5], ["Au", "2h", 0.5, 0.5, 0.2432]], "relaxed_in": "r²SCAN", "before_relaxation": {"source": "a calculated one from the Alexandria database", "space_group": "P4/mmm", "cell": {"a": 3.345, "c": 13.522}, "sites": [["Sc", "2g", 0, 0, 0.1129], ["Sc", "2g", 0, 0, 0.3704], ["Ru", "1c", 0.5, 0.5, 0], ["Au", "1d", 0.5, 0.5, 0.5], ["Au", "2h", 0.5, 0.5, 0.2443]]}}, "notes_on_the_results": {"notes": ["The ScAu in the mixture lies 5 meV per atom below a measured form, which is in space group Pm-3m (COD 1510291).", "No lower state came from starting with parallel or opposed spins."]}, "run_times": {"relaxation_and_ground_state": ["The learned potential PET-MAD, first guess at the structure, which DFT may not use (8 atoms): 13 s on 4 vCPUs (Intel Xeon).", "Our DFT code, r²SCAN single point, 10 runs: from 10 s (8 atoms, 64 k-points, spin-polarised) to 29 s (16 atoms, 128 k-points, spin-polarised, light settings) on 4 vCPUs (AMD EPYC), summing to 3.0 min.", "Our DFT code, r²SCAN single point (16 atoms, 128 k-points, spin-polarised, light settings): 8 s on 16 vCPUs (AMD EPYC).", "Our DFT code, r²SCAN relaxation (8 atoms, 256 k-points, 4 steps): 17 s on 4 vCPUs (AMD EPYC).", "Our DFT code, r²SCAN relaxation (8 atoms, 576 k-points, 4 steps): 7 s on 16 vCPUs (AMD EPYC).", "Our DFT code, r²SCAN single point with band energies (8 atoms, 288 k-points, bands at 162 k-points): 24 s on 4 vCPUs (AMD EPYC).", "Our DFT code, r²SCAN single point with density of states (8 atoms, 144 k-points, 1,152-point k-mesh for the density of states): 17 s on 4 vCPUs (AMD EPYC).", "Our DFT code, r²SCAN+SOC single point with density of states (8 atoms, 144 k-points, 1,152-point k-mesh for the density of states): 11 s on 16 vCPUs (AMD EPYC).", "Together these used 24 vCPU-minutes."]}}